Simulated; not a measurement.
{"formula": "SrH4P2O6", "space_group": "P-1", "property": "spin–orbit splittings at the band edges", "method": {"name": "r²SCAN with spin–orbit coupling", "program": "dft", "known_error": "In our tests on 11 semiconductors with no atom heavier than tellurium, r²SCAN's split-off energies were typically 5% under the measured ones (in Carrier and Wei, arXiv:cond-mat/0403409), while its gaps are usually too narrow, and its spin splittings have had only one test against measurement (Sakano et al., arXiv:1205.3005)."}, "notes": ["The bands, and so the gap, were made self-consistent with spin–orbit coupling, with no atom moved.", "The crystal has an inversion, which with time reversal keeps every level twofold, so no band's spins are split.", "Coordinates of k are in the reciprocal axes of the conventional cell.", "The remaining notes are on the crystal's structure and ground state.", "The gap in r²SCAN+rVV10 is typically 20 to 30% too narrow, by our tests."], "values": {"r²SCAN_gap_without_the_coupling_eV": 7.3, "r²SCAN_gap_with_the_coupling_eV": 7.3, "valence_top_at": "near k = (0.04, 0.17, 0.19)", "conduction_bottom_at": "near k = (−0.42, 0.54, 0.42)", "valence_spin_splitting_meV": 0, "valence_spin_splitting_coefficient_α_eV_Å": 0, "conduction_spin_splitting_meV": 0, "conduction_spin_splitting_coefficient_α_eV_Å": 0}, "structure": {"cell": {"a": 5.801, "b": 7.171, "c": 7.777, "alpha": 96.42, "beta": 104.84, "gamma": 107.02}, "sites": [["Sr", "2i", 0.1649, 0.2872, 0.4588], ["H", "2i", 0.0895, 0.7305, 0.0809], ["H", "2i", 0.2668, 0.0328, 0.942], ["H", "2i", 0.3481, 0.6045, 0.9469], ["H", "2i", 0.4397, 0.0503, 0.7099], ["P", "2i", 0.1735, 0.7623, 0.2708], ["P", "2i", 0.4511, 0.7259, 0.8377], ["O", "2i", 0.0736, 0.5717, 0.3326], ["O", "2i", 0.0978, 0.928, 0.3506], ["O", "2i", 0.275, 0.1395, 0.0386], ["O", "2i", 0.2891, 0.8567, 0.7847], ["O", "2i", 0.4734, 0.82, 0.3193], ["O", "2i", 0.4862, 0.6018, 0.6842]], "relaxed_in": "r²SCAN+rVV10", "starting_structure": "a measured one from the Crystallography Open Database"}, "ground_state": {"method": "r²SCAN+rVV10", "program": "dft", "energy_above_hull_meV_per_atom": 5, "magnetic_order": "none"}, "notes_on_the_results": {"notes": ["Without the coupling, neither edge is a threefold level that lies clear of the other bands, so no split-off energy is given."]}, "run_times": {"this_property": ["r²SCAN single point (26 atoms, 36 k-points): 18 s on 4 vCPUs (AMD EPYC).", "r²SCAN single point (26 atoms, 144 k-points): 14 s on 16 vCPUs (AMD EPYC).", "r²SCAN single point with band energies, 3 runs (26 atoms, 36 k-points): from 12 s (bands at 60 k-points) to 15 s (bands at 155 k-points) on 16 vCPUs (AMD EPYC), summing to 40 s.", "r²SCAN+SOC single point with band energies (26 atoms, 36 k-points, with a search for the band edges over many further k-points): 21 s on 16 vCPUs (AMD EPYC).", "Together these used 21 vCPU-minutes."]}}